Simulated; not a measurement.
{"formula": "La3In", "space_group": "Pm-3m", "property": "orbital make-up of the electronic states", "method": {"name": "r²SCAN, with Löwdin's projections of the states", "program": "our DFT code", "known_error": "In our tests on 61 crystals, our DFT code and VASP agreed within 0.05 eV on a centre and 1 point on a share nine times in ten, but another choice of orbitals often changes a share by 10 to 60% of itself, and typically moves a centre by 0.1 eV, or by 0.3 for an early metal's d and 0.7 for a metal's p."}, "notes": ["Our DFT code projects the states on free atoms' orbitals, made orthogonal by Löwdin's method, and our own script averages over energy, so counts and shares are approximate.", "A shell's centre is the mean energy of the middle 80% of its filled states, over all its element's atoms, and its marks are the means around their 10% and 90% points. Its count includes its share of the bonds, so a formally empty shell has one too.", "Energies are from the Fermi level, and states are counted down to −12 eV, or −17 for La 5d, In 5s and In 5p. A shell may have gaps between its marks, so its centre is a mean and needn't be a level. Weight in a distant band can pull a mark far out, and the centre too.", "Densities of states are of both spins, and are converged to about 5%, except beside narrow peaks and in dips. Those at the Fermi level are averaged over about 0.1 eV, so beside a steep edge they take in its tail.", "The rest of the states lies in shells that aren't named, such as most elements' outer s, or in no orbital, as between the atoms. Most metals' empty p shells aren't projected on, so their neighbours' counts and shares take in part of that weight.", "The d shell of La is wide enough to take in part of the neighbours' states, so its weight in the filled states and at the Fermi level can be too high.", "The f shell of La is empty in the free atom, so its count is mixed in from other states, and its weight in the filled states and at the Fermi level depends much on the projection.", "These states are calculated without spin–orbit coupling, which would split In 5p.", "The remaining notes are on the crystal's structure and ground state.", "A real form can lie above another if it is made at high pressure or temperature. DFT can also misrank two forms, as r²SCAN puts rutile above anatase, and hcp Co above bcc."], "caution": "The crystal's structure or ground state is in some doubt; see the notes after the results.", "structure": {"cell": {"a": 5.081}, "sites": [["La", "3c", 0, 0.5, 0.5], ["In", "1a", 0, 0, 0]], "relaxed_in": "r²SCAN", "starting_structure": "a measured one from the Crystallography Open Database"}, "values": {"filled_shells": {"La 5d": {"electrons_per_atom": 2.3, "centre_eV": -1.03, "lower_mark_eV": -3.3, "upper_mark_eV": -0.2}, "La 4f": {"electrons_per_atom": 0.1, "centre_eV": -0.73, "lower_mark_eV": -2.1, "upper_mark_eV": -0.1}, "In 5s": {"electrons_per_atom": 1.2, "centre_eV": -5.15, "lower_mark_eV": -5.5, "upper_mark_eV": -4.5}, "In 5p": {"electrons_per_atom": 2.2, "centre_eV": -1.19, "lower_mark_eV": -2.0, "upper_mark_eV": -0.4}}, "states_at_the_fermi_level_per_eV_per_atom": 1.19, "mean_states_per_eV_per_atom_in_ranges_from_the_fermi_level": {"−1.5 to 0 eV": 1.3, "−0.3 to 0 eV": 1.14, "0 to 0.3 eV": 1.27, "0 to 1.5 eV": 1.4}, "shares_at_the_fermi_level_percent": {"La 5d": 73, "In 5p": 13, "La 4f": 8, "the rest": 6}, "states_at_the_fermi_level_per_eV_per_atom_of_its_element": {"La 5d": 1.17, "La 4f": 0.12, "In 5s": 0.007, "In 5p": 0.62}}, "ground_state": {"method": "r²SCAN", "program": "our DFT code", "energy_above_hull_meV_per_atom": 6, "magnetic_order": "ferromagnetic", "kind_of_order_is_decided_in_this_method": false}, "notes_on_the_results": {"notes": ["Within 1.5 eV of the Fermi level the density of states, per eV and atom and averaged over about 0.1 eV, is highest (2.16) at +1.10 eV. Within 1.5 eV of the Fermi level it is lowest (0.85) at −0.35 eV.", "The remaining notes are on the crystal's structure and ground state.", "The crystal lies 6 meV per atom above another structure of this formula, one built by analogy with a form of Pr₃In, in space group P6_3/mmc.", "The magnetic order is undecided, since the lowest states are too close to rank with confidence. DFT often gives a metal weak moments that the real one lacks, so this one's may not be real."]}, "run_times": {"this_property": ["Our DFT code, r²SCAN single point with density of states, 3 runs (4 atoms, 13×13×13 k-mesh for the density of states, spin-polarised): from 16 s (7×7×7 k-mesh) to 32 s (11×11×11 k-mesh) on 4 vCPUs (AMD EPYC), summing to 77 s."]}}